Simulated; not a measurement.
{"formula": "Ni3PdO", "space_group": "Pm-3m", "property": "electric field gradients and quadrupole couplings", "method": {"name": "r²SCAN", "program": "our DFT code", "known_error": "In our tests on 74 crystals, none a known magnet or with a U, 83 quadrupole couplings lay typically 10% from the measured ones, but small ones can be far off, and in four salts with nearly degenerate d orbitals Fe's Mössbauer splittings were mostly 1.6 to 3 times too large."}, "notes": ["The gradients are for atoms at rest. Vzz is the tensor's principal value of largest size. A coupling is the size of eQVzz/h, for the isotope's tabulated quadrupole moment Q (Stone, IAEA, INDC(NDS)-0833, 2021).", "The gradient at Ni is less sure than the known error says. In our repeats of gradients over 0.3 × 10²¹ V/m² that passed our other checks, our DFT code's and VASP's sizes differed by over a quarter at 17 of 48 sites of Ni and 12 of 44 of Ir, against 4% of all others.", "The gradients are those of the magnetic state, whose order, uneven filling of the orbitals or slight distortion can give a site a gradient or an asymmetry that the structure's symmetry forbids. Where it makes a site's atoms differ, the largest is given. An NQR line leaves out the hyperfine field of that order, which would split it.", "The remaining notes are on the crystal's structure and ground state.", "r²SCAN can give a metal moments that are too large, or that the real one lacks, and can choose the wrong order."], "caution": "The crystal's structure or ground state is in some doubt; see the notes after the results.", "values": {"sites": {"Ni": {"Vzz_1e21_V_per_m2": 6.48, "asymmetry": 0.0, "Vzz_axis": "along ⟨100⟩ (towards a neighbouring O)", "isotope": "61Ni", "quadrupole_coupling_size_MHz": 25.4, "highest_NQR_line_MHz": 12.7}, "Pd": {"Vzz_1e21_V_per_m2": 0.0}, "O": {"Vzz_1e21_V_per_m2": 0.0}}}, "structure": {"cell": {"a": 3.813}, "sites": [["Ni", "3c", 0, 0.5, 0.5], ["Pd", "1a", 0, 0, 0], ["O", "1b", 0.5, 0.5, 0.5]], "relaxed_in": "r²SCAN", "starting_structure": "a calculated one from the Alexandria database"}, "ground_state": {"method": "r²SCAN", "program": "our DFT code", "energy_above_hull_meV_per_atom": 259, "magnetic_order": "ferromagnetic", "kind_of_order_is_decided_in_this_method": false}, "notes_on_the_results": {"notes": ["Among the atoms of Ni, Vzz lies along 3 different directions.", "By Löwdin's projections, Ni's d orbitals hold 8.75 electrons, and dxy + dx²−y² − (dxz + dyz)/2 − dz² is +0.39, with z along the axis of Vzz. These counts move charge from anions to cations, so they compare only between sites with like neighbours, and to about 0.03 electron. A positive imbalance makes Vzz more positive, but uneven p orbitals, which aren't counted, often outweigh it.", "The remaining notes are on the crystal's structure and ground state.", "The magnetic order is undecided, since the lowest states are too close to rank with confidence."]}, "run_times": {"this_property": ["Our DFT code, r²SCAN single point with electric field gradients, 2 runs (5 atoms, spin-polarised): 49 s (3,456 k-points) and 78 s (6,750 k-points) on 4 vCPUs (AMD EPYC).", "Our DFT code, r²SCAN single point (5 atoms, 1,458 k-points, spin-polarised): 32 s on 4 vCPUs (AMD EPYC).", "Together these used 11 vCPU-minutes."]}}